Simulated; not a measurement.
{"formula": "Ti2PdCu2", "space_group": "P4/nmm", "property": "optical response and colour of a metal", "method": {"name": "r²SCAN", "program": "dft", "known_error": "In our tests on 21 metals, its reflectance near 633 nm missed the measured one by 4 percentage points in the median, but by 19 to 28 in copper, TiN and AuAl₂, and in an earlier test by 38 in VN."}, "notes": ["The spectrum is that of independent particles, without local fields or spin–orbit coupling. The free electrons' damping isn't calculated, but taken as 0.1 eV. The transitions between bands are smeared by 0.1 eV, and their lifetimes, which would smooth peaks and dips, are left out.", "A reflectance is a flat surface's at normal incidence, and the colour is that of its mirror reflection in daylight. They and ε are means over polarisations. The film is free-standing and has that mean ε, and the sunlight is AM1.5G. The sphere is far smaller than the wavelength, and a value for a range is a mean over photon energy. The dip is the lowest clear local minimum from 390 to 750 nm, and its place is only rough.", "r²SCAN puts the filled d bands of Cu too high, so any transitions from them begin too low, in a true metal by some tenths of an eV.", "The lowest plasmon is taken as the first energy at which ε₁ rises through zero with an ε₂ under 2, or under 5 if that zero is sharp. The strongest peak of energy loss can lie far higher. Over 8 eV ε₁ often grazes zero, so the plasmon can be many eV wide, and another zero could have counted. Its energy hasn't been tested against measurement."], "values": {"unscreened_plasma_energy_of_free_electrons_eV": 3.16, "least_unscreened_plasma_energy_over_polarisations_eV": 1.17, "polarisation_of_plasmon_and_onset": "across c", "lowest_plasmon_eV": 13.11, "interband_onset_eV": null, "reflectance_percent": {"450 nm": 42, "550 nm": 52, "633 nm": 52, "650 nm": 52}, "permittivity_at_633_nm": {"ε1": 4.6, "ε2": 22}, "dip_in_reflectance": {"wavelength_nm": 440, "reflectance_percent": 42}, "interband_ε2": {"0.5 eV": 56, "0.75 eV": 32, "1 eV": 34, "1.25 eV": 27, "1.5 eV": 26, "2 eV": 22, "3 eV": 16, "5 eV": 9.2}, "colour_CIELAB": {"L*": 77, "a*": -1, "b*": 8, "C*": 8}, "sunlight_absorbed_by_an_opaque_piece_percent": 46, "daylight_through_a_10_nm_film_percent": 24, "width_of_hyperbolic_range_eV": 0.0, "absorption_of_a_small_sphere_in_water_um2_per_um3": {"400 to 700 nm": 13, "700 to 1350 nm": 4.9}, "mean_interband_ε2_from_800_to_2500_nm": 33}, "structure": {"origin_choice": 2, "cell": {"a": 3.188, "c": 13.959}, "sites": [["Ti", "2c", 0.25, 0.25, 0.0597], ["Ti", "2c", 0.25, 0.25, 0.6439], ["Pd", "2c", 0.25, 0.25, 0.26], ["Cu", "2c", 0.25, 0.25, 0.4571], ["Cu", "2c", 0.25, 0.25, 0.8436]], "relaxed_in": "r²SCAN", "starting_structure": "a calculated one, made by putting other elements into a structure from the Materials Project or the Crystallography Open Database and relaxing it with the learned potential PET-OMat"}, "ground_state": {"method": "r²SCAN", "program": "dft", "energy_above_hull_meV_per_atom": 14, "magnetic_order": "none"}, "notes_on_the_results": {"notes": ["The free electrons' plasma energy is 3.16 eV (3.8 across c and 1.2 along c). The plasmon is given for light polarised across c, where the crystal conducts best. That polarisation's ε₁ first rises through zero at 0.89 eV, but with an ε₂ of 29 that is too damped to count as a plasmon. The lowest zero that is sharp, or has little loss, is the plasmon at 13.11 eV.", "Up to 8 eV, the mean ε₂ of the transitions between bands has local peaks of 57 at 0.5 eV and 20 at 3.6 eV. For light polarised across c, the ε₂ of the transitions between bands is already over 1 at 0.3 eV, the lowest energy that is looked at, so no onset is given. A clear window, in which it stays under 1 just above the plasmon, is looked for only where the plasmon lies under 5 eV.", "At 633 nm, depending on the polarisation, it reflects 53% across c and 50% along c, a contrast of 4 points by the unrounded values.", "The absorption of a small sphere of it in water has no strong, clear peak between 0.5 and 5 eV, but rises to 58 μm² per μm³ by 5 eV. The sphere's plasmon needs ε₁ near −3.5 and a small ε₂.", "From 0.3 eV, the lowest energy that is looked at, to 0.89 eV, ε₁ is negative for one polarisation and positive for another. But to count as hyperbolic it has to be larger in size than ε₂ in both, and no such range is 0.05 eV wide. Within that stretch it comes nearest at 0.30 eV, where ε is −73 + 81i across c and 65 + 68i along c."]}, "run_times": {"this_property": ["r²SCAN single point with independent-particle optics (10 atoms, 392 k-points, 157 bands, k·p interpolation between the k-points): 2.3 min on 4 vCPUs (AMD EPYC)."]}}